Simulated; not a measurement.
{"formula": "CrTi5(PO4)6", "space_group": "P1", "property": "effective masses", "method": {"name": "r²SCAN+U without spin–orbit coupling or phonons, as the bare bands' conductivity masses, averaged over each edge's carriers at 300 K", "program": "The DFT code and BoltzTraP2 26.3.1"}, "notes": ["A carrier's mass is the harmonic mean over directions.", "The distance to the next band is the least at one k-point, among the states within 0.1 eV of the edge.", "A density-of-states mass is that of one band with both spins which would hold as many carriers.", "The moments are held in their order, which a real crystal may have lost at 300 K. Another order, even of nearly the same energy, can halve or double a heavy mass.", "Values are capped at 50 mₑ. A heavier mass is only rough, and the interpolation's noise can make it far too light.", "These masses can depend strongly on the U, and with the same U two codes differed by a quarter in one of our tests. Real carriers in such a crystal may hop as small polarons, which are left out.", "Coordinates of k are in the reciprocal axes of the conventional cell.", "The remaining notes are on the crystal's structure and ground state.", "In our tests on oxides, the gap in r²SCAN with a U missed measured ones by 0.5 eV on average, and was about as often too wide as too narrow.", "r²SCAN+U can choose the wrong magnetic order, or give one to a crystal that really has none.", "With a U, an order of the d orbitals can distort a crystal far more than it really does."], "caution": "Some of these results are doubtful; see the notes after them.", "structure": {"cell": {"a": 8.419, "b": 8.42, "c": 8.468, "alpha": 61.57, "beta": 61.54, "gamma": 61.69}, "sites": [["Cr", "1a", 0, 0, 0], ["Ti", "1a", 0.143, 0.1436, 0.1448], ["Ti", "1a", 0.2816, 0.2824, 0.2849], ["Ti", "1a", 0.4981, 0.4994, 0.4984], ["Ti", "1a", 0.6403, 0.6402, 0.6414], ["Ti", "1a", 0.782, 0.781, 0.7844], ["P", "1a", 0.0978, 0.6873, 0.3873], ["P", "1a", 0.1819, 0.6026, 0.8915], ["P", "1a", 0.3867, 0.0972, 0.6868], ["P", "1a", 0.6019, 0.8905, 0.1821], ["P", "1a", 0.6876, 0.3862, 0.1004], ["P", "1a", 0.8898, 0.1829, 0.6054], ["O", "1a", 0.0291, 0.6358, 0.8222], ["O", "1a", 0.0471, 0.2016, 0.4066], ["O", "1a", 0.0812, 0.8855, 0.2314], ["O", "1a", 0.1416, 0.7577, 0.9589], ["O", "1a", 0.1446, 0.529, 0.3175], ["O", "1a", 0.199, 0.4035, 0.0498], ["O", "1a", 0.2317, 0.0797, 0.8842], ["O", "1a", 0.251, 0.6491, 0.4583], ["O", "1a", 0.3175, 0.1431, 0.5288], ["O", "1a", 0.3812, 0.5847, 0.735], ["O", "1a", 0.4018, 0.0487, 0.2], ["O", "1a", 0.4582, 0.2511, 0.6476], ["O", "1a", 0.5289, 0.3158, 0.1474], ["O", "1a", 0.5446, 0.899, 0.697], ["O", "1a", 0.5829, 0.7347, 0.3801], ["O", "1a", 0.6353, 0.8221, 0.0291], ["O", "1a", 0.6498, 0.4565, 0.2535], ["O", "1a", 0.6983, 0.5431, 0.9037], ["O", "1a", 0.7331, 0.3826, 0.5868], ["O", "1a", 0.7568, 0.959, 0.142], ["O", "1a", 0.8205, 0.0292, 0.6396], ["O", "1a", 0.8865, 0.2304, 0.0831], ["O", "1a", 0.8999, 0.6971, 0.5449], ["O", "1a", 0.9569, 0.1442, 0.7596]], "relaxed_in": "r²SCAN+U (U = 1 eV on Cr and 1.4 eV on Ti)", "starting_structure": "a calculated one from the Materials Project"}, "values": {"electron_mass_mₑ": 25, "electron_masses_by_direction_mₑ": {"along [111]": 8.7, "at 21° from the normal to the ac plane": "over 50", "at 2° from [10−1]": "over 50"}, "electron_density_of_states_mass_mₑ": 13, "effective_density_of_conduction_states_at_300_K_per_cm3": 1.2e+21, "conduction_bottom_at": "zone-boundary point k = (0.5, 0, 0)", "distance_to_the_next_conduction_band_of_its_spin_eV": 0.09, "distance_to_the_conduction_bottom_of_the_other_spin_eV": 0.98, "hole_mass_mₑ": 13, "hole_masses_by_direction_mₑ": {"at 2° from [111]": 5.7, "at 18° from [1−10]": 28, "at 12° from [01−1]": 36}, "hole_density_of_states_mass_mₑ": 5.2, "effective_density_of_valence_states_at_300_K_per_cm3": 3e+20, "valence_top_at": "zone-boundary point k = (0.5, 0.5, 0.5)", "distance_to_the_next_valence_band_of_its_spin_eV": 0.3, "distance_to_the_valence_top_of_the_other_spin_eV": 1.96}, "ground_state": {"method": "r²SCAN+U", "program": "dft", "energy_above_hull_meV_per_atom": 46, "magnetic_order": "ferrimagnetic", "kind_of_order_is_decided_in_this_method": false}, "notes_on_the_results": {"notes": ["Electrons, whose edge lies at the zone-boundary point k = (0.5, 0, 0): 8.69 mₑ along [111], 290 at 21° from the normal to the ac plane and 900 at 2° from [10−1], with a harmonic mean of 25.1. Their density-of-states mass, that of one band with both spins which would hold as many carriers as all their valleys do, is 12.9 mₑ. At the edge's own wavevector, the next band of its spin lies 0.16 eV higher. Among the states within 0.1 eV of the edge, that vertical distance falls to about 0.09 eV. The other spin's edge lies about 0.98 eV higher.", "The gap of these bands, 0.59 eV, is well under HSE06's, 1.31, but HSE06 can overstate the gaps of such compounds, so either may be the nearer.", "The real crystal may be a metal, without these band edges.", "A check of the slopes at some points suggests that the interpolation makes the electrons about 10% too heavy.", "The remaining notes are on the crystal's structure and ground state.", "The crystal's structure is within 0.1 Å of space group R3.", "The crystal's relaxation began in space group R3 with 36 atoms in the primitive cell, and didn't keep that symmetry.", "The magnetic order is undecided, since the lowest states are too close to rank with confidence."], "on_the_method": {"known_error": "We have no test on magnets or on bands as narrow as its electrons' and holes', whose masses depend strongly on the functional and the U, and whose real carriers often hop as small polarons."}}, "run_times": {"this_property": ["r²SCAN+U single point with band energies, 6 runs (36 atoms, 108 k-points, spin-polarised): from 87 s (bands at 1 k-point) to 7.0 min (bands at 320 k-points) on 16 vCPUs (AMD EPYC), summing to 24 min.", "BoltzTraP2, band interpolation and Boltzmann transport (36 atoms, 4 bands, 369 irreducible k-points): 4 s on 4 vCPUs (AMD EPYC).", "Together these used 6.3 vCPU-hours."]}}